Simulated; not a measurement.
{"formula": "MgGa2TeO6", "space_group": "C2/c", "property": "electric field gradients and quadrupole couplings", "method": {"name": "r²SCAN", "program": "dft", "known_error": "In our tests on 74 crystals, 83 quadrupole couplings of various elements lay typically 10% from the measured ones, and within 25% four times in five, though small ones can be far off."}, "notes": ["The gradients are for atoms at rest. Vzz is the tensor's principal value of largest size. A coupling is the size of eQVzz/h, for the isotope's tabulated quadrupole moment Q (Stone, IAEA, INDC(NDS)-0833, 2021). A site's number counts its element's sites in the structure's order.", "Spin–orbit coupling is left out, which can move the gradients at and beside Te. In our tests it moved some heavy elements' by next to nothing, and Bi's in Bi₂Se₃ by over half.", "The remaining notes are on the crystal's structure and ground state.", "The gap in r²SCAN is typically 20 to 30% too narrow, by our tests."], "caution": "Some of these results are doubtful; see the notes after them.", "values": {"sites": {"Mg": {"Vzz_1e21_V_per_m2": 1.43, "asymmetry": 0.6, "isotope": "25Mg", "quadrupole_coupling_size_MHz": 6.86, "highest_NQR_line_MHz": 1.94}, "Ga": {"Vzz_1e21_V_per_m2": 4.7, "asymmetry": 0.65, "Vzz_axis": "at 59° to its shortest bond (to O)", "isotope": "69Ga", "quadrupole_coupling_size_MHz": 19.4, "highest_NQR_line_MHz": 10.4}, "Te": {"Vzz_1e21_V_per_m2": -33.3, "asymmetry": 0.57}, "O1": {"Vzz_1e21_V_per_m2": 8.39, "asymmetry": 0.79, "isotope": "17O", "quadrupole_coupling_size_MHz": 5.19, "highest_NQR_line_MHz": 1.42}, "O2": {"Vzz_1e21_V_per_m2": 7.04, "asymmetry": 0.87, "isotope": "17O", "quadrupole_coupling_size_MHz": 4.36, "highest_NQR_line_MHz": 1.18}, "O3": {"Vzz_1e21_V_per_m2": -7.94, "asymmetry": 0.71, "isotope": "17O", "quadrupole_coupling_size_MHz": 4.92, "highest_NQR_line_MHz": 1.36}}}, "structure": {"cell": {"a": 10.369, "b": 8.609, "c": 5.509, "beta": 103.03}, "sites": [["Mg", "4e", 0, 0.0926, 0.25], ["Ga", "8f", 0.2126, 0.4009, 0.2628], ["Te", "4e", 0, 0.7174, 0.25], ["O", "8f", 0.0994, 0.1075, 0.6406], ["O", "8f", 0.1173, 0.2358, 0.1021], ["O", "8f", 0.1658, 0.4303, 0.559]], "relaxed_in": "r²SCAN", "starting_structure": "a calculated one from the Alexandria database"}, "ground_state": {"method": "r²SCAN", "program": "dft", "energy_above_hull_meV_per_atom": 57, "magnetic_order": "none"}, "notes_on_the_results": {"notes": ["By Löwdin's projections, Ga's p orbital along the axis of Vzz holds 0.43 electrons, and the two across it 0.44 each on average. These counts move charge from anions to cations, so they compare only between sites with like neighbours, and to about 0.03 electron. In our tests an imbalance of under 0.2 electron followed the gradient poorly.", "Where the asymmetry is near 1, Vzz's sign and axis say little."]}, "run_times": {"this_property": ["r²SCAN single point with electric field gradients (20 atoms, 180 k-points): 9 s on 16 vCPUs (AMD EPYC).", "r²SCAN single point (20 atoms, 180 k-points): 15 s on 16 vCPUs (AMD EPYC).", "Together these used 6.4 vCPU-minutes."]}}